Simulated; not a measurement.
{"material": "amorphous Zr₀.₉Hf₀.₁O₂ on 4H-SiC", "family": "amorphous insulators on GaN and silicon carbide", "design": {"channel": "4H-SiC", "host": "Zr", "guest": "Hf", "share": 0.1, "nitrogen": 0}, "what": "one cell of amorphous Zr₀.₉Hf₀.₁O₂", "formula": "Hf3Zr30O66", "method": "Quenched from the melt with the learned potential PET-MAD, which also gave the vibrations, and relaxed with its cell in r²SCAN (our DFT code). The gap with vibrations is from one snapshot, so its difference from the gap at rest is noisy. A gap is at Γ. It passes over one filled level for every 20 anions, and up to as many empty ones that are spread over fewer than ten atoms. The optical permittivity is from r²SCAN in VASP.", "check_against_measurements": {"summary": "Barriers for holes were compared with 18 photoemission values from three groups, mostly of simple oxides on GaN. A change of insulator within one group's values was 0.63 eV off, against 1.03 eV for predicting no change, but among the metal oxides alone it was hardly better than predicting no change. Barriers for electrons failed the same check (1.6 eV off, no better than no change), and oxynitrides, the interface's own dipole and the other properties are unchecked.", "properties": {"barrier for holes": {"bar": "missed, with an error in a change of 0.63 eV, where 0.5 was allowed and predicting no change gives 1.03", "least_change_taken_as_resolved": "0.65 eV"}}, "failed": {"barrier for electrons": "an error in a change of 1.63 eV, against a bar of 0.50 and 1.60 for predicting no change"}}, "known_limit": "Against 12 measured cases on GaN and SiC, ten of this method's conduction edges were within about 0.8 eV, as often high as low. MgO's was about 3 eV too low, and that of an oxide of Al and Ti 1.5 eV too high. So a change in the barrier for electrons between insulators was no better than predicting none.", "caveats": ["By our own rule, a cell is partly crystallised if its cations' strongest Bragg peak is over half a perfect crystal's. Glassy ones have 0.15 to 0.4 of it, and some lie between.", "The hybrid's gaps of these glasses can miss those of real films by about 2 eV either way. Silica's is 9.9 eV against a measured 8.9 (Afanas'ev and Stesmans, 2000), and MgO's barriers on GaN are 2.3 eV for holes and 0.1 for electrons, against a measured 1.2 and 2.8 (Supardan and colleagues, 2019)."], "quench_ps": 14.1, "partly_crystallised": false, "density_g_cm3": 5.469, "optical_permittivity_zz": 4.433, "gap_ev": {"r2scan": 4.188, "hse06": 5.262, "dielectric_dependent_pbe0": 5.797, "dielectric_dependent_pbe0_with_vibrations": 5.249}, "cations": {"Hf": {"anions_around": 6.0, "median_bond_angstrom": 2.072}, "Zr": {"anions_around": 6.367, "median_bond_angstrom": 2.13}}, "largest_force_left_ev_angstrom": 0.047, "structure_from_learned_potential": {"lattice_angstrom": [[10.946, 0.0, 0.0], [0.0, 10.946, 0.0], [0.0, 0.0, 10.946]], "sites_fractional": [["O", 0.531, 0.5796, 0.8593], ["Zr", 0.3634, 0.7542, 0.5404], ["Zr", 0.4483, 0.1727, 0.7536], ["O", 0.3089, 0.1474, 0.6328], ["O", 0.8299, 0.4929, 0.7567], ["O", 0.3068, 0.9784, 0.2793], ["O", 0.2797, 0.613, 0.1994], ["Zr", 0.4528, 0.396, 0.5178], ["O", 0.1663, 0.804, 0.1914], ["O", 0.942, 0.7259, 0.8602], ["Zr", 0.0653, 0.7826, 0.7467], ["O", 0.5163, 0.6575, 0.1857], ["O", 0.8024, 0.4323, 0.5201], ["O", 0.4523, 0.795, 0.7141], ["O", 0.9131, 0.8346, 0.098], ["Zr", 0.6994, 0.4106, 0.3475], ["O", 0.9877, 0.896, 0.6154], ["O", 0.201, 0.6704, 0.46], ["Zr", 0.8225, 0.851, 0.9311], ["O", 0.0514, 0.3074, 0.9798], ["O", 0.5791, 0.525, 0.4531], ["Zr", 0.1784, 0.2625, 0.6988], ["O", 0.588, 0.2809, 0.4171], ["O", 0.8388, 0.2418, 0.0606], ["Zr", 0.6004, 0.6979, 0.3614], ["O", 0.3725, 0.5619, 0.5955], ["O", 0.2747, 0.9098, 0.5551], ["O", 0.8605, 0.0017, 0.3151], ["Zr", 0.3287, 0.8482, 0.8443], ["O", 0.3335, 0.2379, 0.1556], ["Zr", 0.9018, 0.871, 0.4496], ["Zr", 0.122, 0.6371, 0.2905], ["O", 0.4271, 0.3696, 0.7121], ["O", 0.831, 0.1983, 0.5539], ["O", 0.0088, 0.6381, 0.6136], ["O", 0.9193, 0.9792, 0.8411], ["O", 0.0582, 0.1584, 0.7919], ["Zr", 0.8346, 0.6702, 0.1618], ["O", 0.262, 0.3639, 0.5194], ["O", 0.5552, 0.7865, 0.5176], ["O", 0.6719, 0.3825, 0.8704], ["Zr", 0.9571, 0.1407, 0.9496], ["Zr", 0.1629, 0.5237, 0.5758], ["O", 0.0738, 0.9515, 0.3891], ["O", 0.9925, 0.5709, 0.1665], ["Zr", 0.3568, 0.8028, 0.1853], ["Zr", 0.9733, 0.2957, 0.4569], ["O", 0.7279, 0.7067, 0.0099], ["Zr", 0.7058, 0.9882, 0.2218], ["Zr", 0.9329, 0.0717, 0.6746], ["O", 0.2895, 0.2314, 0.8591], ["Zr", 0.0362, 0.9292, 0.2056], ["O", 0.0978, 0.209, 0.3515], ["O", 0.6529, 0.9067, 0.8536], ["Zr", 0.7094, 0.5697, 0.8836], ["O", 0.4964, 0.9424, 0.1368], ["O", 0.8282, 0.1886, 0.7968], ["O", 0.391, 0.432, 0.3286], ["O", 0.3438, 0.1812, 0.3932], ["O", 0.0705, 0.141, 0.5644], ["Zr", 0.2153, 0.051, 0.4612], ["Zr", 0.4273, 0.5073, 0.1608], ["O", 0.0341, 0.3727, 0.6095], ["Zr", 0.6258, 0.8543, 0.6718], ["O", 0.5972, 0.145, 0.1392], ["Hf", 0.5671, 0.0167, 0.9778], ["O", 0.7261, 0.7015, 0.7311], ["Zr", 0.8343, 0.5996, 0.6033], ["Zr", 0.9549, 0.391, 0.1234], ["O", 0.8089, 0.4867, 0.0487], ["Hf", 0.2332, 0.3283, 0.3237], ["Zr", 0.7629, 0.3272, 0.7073], ["Zr", 0.4357, 0.1043, 0.2507], ["O", 0.5451, 0.0356, 0.6453], ["O", 0.6013, 0.2599, 0.6432], ["O", 0.7818, 0.7322, 0.4878], ["O", 0.7666, 0.9711, 0.5736], ["Zr", 0.6674, 0.2973, 0.0344], ["O", 0.7068, 0.8107, 0.2547], ["O", 0.4137, 0.7569, 0.3589], ["Zr", 0.3702, 0.5267, 0.7907], ["O", 0.9622, 0.7516, 0.3156], ["O", 0.3589, 0.7746, 0.0013], ["O", 0.1997, 0.4471, 0.7517], ["O", 0.0494, 0.0634, 0.0847], ["Hf", 0.2384, 0.3113, 0.0158], ["O", 0.2357, 0.6909, 0.7404], ["O", 0.0931, 0.4639, 0.3934], ["O", 0.7415, 0.5806, 0.2916], ["O", 0.5656, 0.1862, 0.9109], ["O", 0.1601, 0.9047, 0.8365], ["O", 0.7503, 0.9987, 0.0408], ["O", 0.8696, 0.3419, 0.2932], ["Zr", 0.6502, 0.1184, 0.5207], ["O", 0.3474, 0.4559, 0.9887], ["O", 0.5871, 0.0408, 0.3618], ["O", 0.1495, 0.3895, 0.1685], ["O", 0.5949, 0.4004, 0.1702], ["O", 0.4182, 0.0103, 0.8656]]}, "structure_after_r2scan": {"lattice_angstrom": [[10.947, 0.108, -0.023], [0.108, 11.128, 0.032], [-0.023, 0.032, 10.789]], "sites_fractional": [["O", 0.5234, 0.5772, 0.8762], ["Zr", 0.3635, 0.7514, 0.5424], ["Zr", 0.4489, 0.1703, 0.7501], ["O", 0.3063, 0.1443, 0.6309], ["O", 0.827, 0.4911, 0.7629], ["O", 0.3069, 0.9755, 0.2817], ["O", 0.2807, 0.6155, 0.1932], ["Zr", 0.4547, 0.3975, 0.5185], ["O", 0.1659, 0.805, 0.1944], ["O", 0.9431, 0.7323, 0.8507], ["Zr", 0.0723, 0.7783, 0.7404], ["O", 0.5188, 0.6567, 0.1831], ["O", 0.8, 0.4339, 0.525], ["O", 0.461, 0.7923, 0.7115], ["O", 0.9157, 0.832, 0.0981], ["Zr", 0.6989, 0.4141, 0.3458], ["O", 0.9895, 0.8975, 0.6175], ["O", 0.2, 0.6699, 0.4634], ["Zr", 0.8264, 0.8534, 0.9302], ["O", 0.0482, 0.3076, 0.9808], ["O", 0.5768, 0.5266, 0.4515], ["Zr", 0.1775, 0.2608, 0.6981], ["O", 0.5921, 0.2855, 0.4153], ["O", 0.8359, 0.2482, 0.0628], ["Zr", 0.5973, 0.6965, 0.3594], ["O", 0.3741, 0.5589, 0.595], ["O", 0.2729, 0.9053, 0.5584], ["O", 0.8577, 0.9957, 0.3131], ["Zr", 0.3332, 0.8493, 0.838], ["O", 0.3276, 0.2314, 0.1517], ["Zr", 0.9014, 0.8703, 0.4527], ["Zr", 0.1245, 0.6387, 0.2901], ["O", 0.4271, 0.3684, 0.7139], ["O", 0.8313, 0.2007, 0.5539], ["O", 0.0101, 0.6328, 0.6147], ["O", 0.9187, 0.9867, 0.8467], ["O", 0.0578, 0.1598, 0.7939], ["Zr", 0.8355, 0.6718, 0.1637], ["O", 0.2664, 0.3612, 0.5195], ["O", 0.5497, 0.8001, 0.5062], ["O", 0.6684, 0.3826, 0.8737], ["Zr", 0.955, 0.1447, 0.9525], ["Zr", 0.1644, 0.5197, 0.5729], ["O", 0.0727, 0.9547, 0.3907], ["O", 0.9949, 0.5728, 0.1698], ["Zr", 0.3554, 0.8037, 0.1845], ["Zr", 0.9725, 0.2942, 0.4577], ["O", 0.7304, 0.7126, 0.0085], ["Zr", 0.7001, 0.9836, 0.2223], ["Zr", 0.9343, 0.0726, 0.6765], ["O", 0.2898, 0.2304, 0.8579], ["Zr", 0.0341, 0.9294, 0.2069], ["O", 0.0991, 0.2127, 0.3513], ["O", 0.6583, 0.9077, 0.8461], ["Zr", 0.7035, 0.5704, 0.8906], ["O", 0.4997, 0.9396, 0.1376], ["O", 0.8278, 0.1922, 0.7975], ["O", 0.3907, 0.4289, 0.3229], ["O", 0.3438, 0.1777, 0.3919], ["O", 0.0703, 0.1406, 0.565], ["Zr", 0.2167, 0.0489, 0.462], ["Zr", 0.4275, 0.5107, 0.1557], ["O", 0.0356, 0.3721, 0.6085], ["Zr", 0.6346, 0.8491, 0.6615], ["O", 0.591, 0.1417, 0.1361], ["Hf", 0.5674, 0.0122, 0.9728], ["O", 0.7157, 0.6917, 0.7346], ["Zr", 0.8349, 0.5967, 0.6094], ["Zr", 0.9553, 0.3968, 0.1236], ["O", 0.8144, 0.4991, 0.0503], ["Hf", 0.2347, 0.3274, 0.3233], ["Zr", 0.759, 0.3298, 0.709], ["Zr", 0.4314, 0.1008, 0.248], ["O", 0.5475, 0.037, 0.6419], ["O", 0.5993, 0.2602, 0.6421], ["O", 0.7778, 0.7418, 0.5073], ["O", 0.7701, 0.9762, 0.574], ["Zr", 0.6607, 0.2884, 0.0334], ["O", 0.7073, 0.8089, 0.2594], ["O", 0.4073, 0.747, 0.3574], ["Zr", 0.3684, 0.5233, 0.7937], ["O", 0.963, 0.751, 0.3217], ["O", 0.3586, 0.7795, 0.9994], ["O", 0.1993, 0.4454, 0.7528], ["O", 0.0481, 0.0632, 0.0877], ["Hf", 0.2353, 0.3117, 0.0138], ["O", 0.245, 0.6883, 0.7423], ["O", 0.0992, 0.4659, 0.3921], ["O", 0.7451, 0.5834, 0.298], ["O", 0.569, 0.179, 0.9042], ["O", 0.162, 0.9011, 0.8289], ["O", 0.7487, 0.9981, 0.0415], ["O", 0.8715, 0.3479, 0.2951], ["Zr", 0.6516, 0.1215, 0.5202], ["O", 0.3439, 0.4521, 0.988], ["O", 0.5865, 0.0458, 0.3613], ["O", 0.1502, 0.3929, 0.1666], ["O", 0.5975, 0.4015, 0.1666], ["O", 0.418, 0.0096, 0.8621]]}, "run_times": ["r²SCAN and HSE06 on the channel's crystal in our DFT code (8 atoms): 8 s on 16 vCPUs (Intel Xeon).", "melt, quench and vibrations of the glass with PET-MAD, 6 runs (99 atoms): 2,124 to 2,845 s each on 4 vCPUs (AMD EPYC).", "r²SCAN relaxation of the glass in our DFT code, 6 runs (99 atoms): 138 to 307 s each on 16 vCPUs (AMD EPYC).", "levels of the glass in our DFT code, once with HSE06 and twice with dielectric-dependent PBE0, 6 runs (99 atoms): 221 to 571 s each on 16 vCPUs (AMD EPYC, Intel Xeon).", "melt and quench of the insulator on the channel with PET-MAD, 10 runs (273 atoms): 1,238 to 2,720 s each on 16 vCPUs (AMD EPYC).", "r²SCAN relaxation of the stack in our DFT code, 10 runs (369 atoms): 180 to 491 s each on 16 vCPUs (AMD EPYC)."]}